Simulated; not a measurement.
{"formula": "CuSn2As3", "space_group": "Cc", "property": "surface energy and work function", "of": {"face": "(0 0 1)", "terminations": ["As, with 2 As at 0.21 Å beneath it as cut", "Cu, with 2 Sn at 0.09 Å beneath it as cut"]}, "method": {"name": "r²SCAN+rVV10 on a slab", "program": "dft", "known_error": "In our r²SCAN tests, work functions were 0.2 eV too low on average and up to 0.7 (37 faces of 16 crystals), and five elements' mean surface energies within 21% of measurement; compounds' are untested."}, "notes": ["The surface stress is rough: in our test on one face of a metal, it went from 0.8 to 1.9 N/m with the mesh and the thickness.", "The cut breaks 4.5 Sn–As (2.65 to 2.66 Å) and 2.2 Cu–As (2.35 Å) bonds per nm², for the two new faces together.", "The slab's two sides differ, so its energy and stress are their means, and any pair of numbers is in the order of the terminations.", "The slab is bare and stoichiometric. A learned potential (PET-OMat) chose its cut and starting positions, from which r²SCAN+rVV10 relaxed it, with its middle held. A reconstruction may have been missed, and no other thickness was tried.", "The values leave out spin–orbit coupling."], "caution": "The crystal's structure or ground state is in some doubt; see the notes after the results.", "values": {"mean_surface_energy_J_per_m2": 0.79, "work_function_eV": [5.56, 4.36], "mean_tensile_surface_stress_averaged_over_directions_N_per_m": 0.6, "outer_atoms_move_out_from_slab_middle_A": [{"As": -0.13}, {"Cu": -0.72}]}, "structure": {"cell": {"a": 7.182, "b": 12.439, "c": 7.197, "beta": 109.65}, "sites": [["Cu", "4a", 0, 0.0806, 0], ["Sn", "4a", 0.0051, 0.2447, 0.5132], ["Sn", "4a", 0.0246, 0.418, 0.0144], ["As", "4a", 0.353, 0.0829, 0.1248], ["As", "4a", 0.3941, 0.2626, 0.623], ["As", "4a", 0.4086, 0.4317, 0.1547]], "relaxed_in": "r²SCAN+rVV10", "starting_structure": "a calculated one from the Alexandria database", "slab": {"atoms": 24, "thickness_A": 13.6, "surface_cell": {"a": 7.18, "b": 7.18, "gamma": 120.0}}}, "ground_state": {"method": "r²SCAN+rVV10", "program": "dft", "energy_above_hull_meV_per_atom": 0, "magnetic_order": "none"}, "notes_on_the_results": {"notes": ["The remaining notes are on the crystal's structure and ground state.", "The ground state's bands, in r²SCAN+rVV10, touch or overlap only slightly, and that functional can close a real gap."]}, "run_times": {"this_property": ["The learned potential PET-OMat, first guess at the structure, which DFT may not use (12 atoms): 12 s on 4 vCPUs (AMD EPYC).", "The learned potential PET-OMat, screening and relaxations of candidate slabs, 3 runs (at most 128 atoms): from 65 s (1 face) to 6.7 min (14 faces) on 16 vCPUs (AMD EPYC), summing to 9.3 min.", "r²SCAN+rVV10 relaxation in a fixed cell, 4 runs (cell with vacuum): from 64 s (24 atoms, 36 k-points, 6 steps) to 3.5 min (48 atoms, 15 k-points, 7 steps) on 16 vCPUs (AMD EPYC), summing to 9.9 min.", "r²SCAN+rVV10 single point, 5 runs: from 57 s (12 atoms, 728 k-points) to 2.4 min (48 atoms, 28 k-points, cell with vacuum) on 16 vCPUs (AMD EPYC), summing to 6.8 min.", "r²SCAN+rVV10 single point with band energies (24 atoms, 56 k-points, bands at 20 k-points, cell with vacuum): 93 s on 16 vCPUs (AMD EPYC).", "r²SCAN+rVV10 single point, 2 runs: 29 s (12 atoms, 640 k-points) and 2.1 min (24 atoms, 364 k-points) on 16 vCPUs (AMD EPYC).", "r²SCAN+rVV10 single point (12 atoms, 704 k-points): 5.2 min on 4 vCPUs (Intel Xeon 6975P-C).", "Together these used 8.4 vCPU-hours.", "These runs were for 4 cuts of its faces together."]}}